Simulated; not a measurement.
{"formula": "ScTi2Al3", "space_group": "Imma", "property": "orbital make-up of the electronic states", "method": {"name": "r²SCAN, with Löwdin's projections of the states", "program": "our DFT code", "known_error": "In our tests on 61 crystals, our DFT code and VASP agreed within 0.05 eV on a centre and 1 point on a share nine times in ten, but another choice of orbitals often changes a share by 10 to 60% of itself, and typically moves a centre by 0.1 eV, or by 0.3 for an early metal's d and 0.7 for a metal's p."}, "notes": ["Our DFT code projects the states on free atoms' orbitals, made orthogonal by Löwdin's method, and our own script averages over energy, so counts and shares are approximate.", "A shell's centre is the mean energy of the middle 80% of its filled states, over all its element's atoms, and its marks are the means around their 10% and 90% points. Its count includes its share of the bonds, so a formally empty shell has one too.", "Energies are from the Fermi level, and states are counted down to −17 eV. A shell may have gaps between its marks, so its centre is a mean and needn't be a level. Weight in a distant band can pull a mark far out, and the centre too.", "Densities of states are of both spins, and are converged to about 5%, except beside narrow peaks and in dips. Those at the Fermi level are averaged over about 0.1 eV, so beside a steep edge they take in its tail.", "The rest of the states lies in shells that aren't named, such as most elements' outer s, or in no orbital, as between the atoms. Most metals' empty p shells aren't projected on, so their neighbours' counts and shares take in part of that weight.", "The d shell of Sc is wide enough to take in part of the neighbours' states, so its weight in the filled states and at the Fermi level can be too high.", "The remaining notes are on the crystal's structure and ground state.", "r²SCAN can give a metal moments that are too large, or that the real one lacks, and can choose the wrong order."], "structure": {"cell": {"a": 4.052, "b": 8.364, "c": 12.162}, "sites": [["Sc", "4e", 0, 0.25, 0.1634], ["Ti", "4e", 0, 0.25, 0.5022], ["Ti", "4e", 0, 0.25, 0.834], ["Al", "4a", 0, 0, 0], ["Al", "8h", 0, 0.0085, 0.6654]], "relaxed_in": "r²SCAN", "starting_structure": "a calculated one from the Alexandria database"}, "values": {"filled_shells": {"Sc 3d": {"electrons_per_atom": 2.0, "centre_eV": -1.7, "lower_mark_eV": -4.5, "upper_mark_eV": -0.3}, "Ti 3d": {"electrons_per_atom": 2.9, "centre_eV": -1.42, "lower_mark_eV": -3.8, "upper_mark_eV": -0.3}, "Al 3p": {"electrons_per_atom": 2.4, "centre_eV": -2.85, "lower_mark_eV": -6.4, "upper_mark_eV": -0.9}}, "states_at_the_fermi_level_per_eV_per_atom": 0.58, "mean_states_per_eV_per_atom_in_ranges_from_the_fermi_level": {"−1.5 to 0 eV": 0.69, "−0.3 to 0 eV": 0.67, "0 to 0.3 eV": 0.59, "0 to 1.5 eV": 0.71}, "shares_at_the_fermi_level_percent": {"Ti 3d": 55, "Sc 3d": 20, "Al 3p": 17, "the rest": 8}, "states_at_the_fermi_level_per_eV_per_atom_of_its_element": {"Sc 3d": 0.7, "Ti 3d": 0.95, "Al 3p": 0.2}}, "ground_state": {"method": "r²SCAN", "program": "our DFT code", "energy_above_hull_meV_per_atom": 25, "magnetic_order": "antiferromagnetic"}, "notes_on_the_results": {"notes": ["Within 1.5 eV of the Fermi level the density of states, per eV and atom and averaged over about 0.1 eV, is highest (1.04) at +0.80 eV. Within 1.5 eV of the Fermi level it is lowest (0.50) at +0.40 eV."]}, "run_times": {"this_property": ["Our DFT code, r²SCAN single point with density of states (24 atoms, 135 k-points, 768-point k-mesh for the density of states, spin-polarised): 94 s on 16 vCPUs (AMD EPYC)."]}}